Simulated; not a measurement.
{"formula": "FeSe2", "space_group": "Pnnm", "property": "the thermal expansion, the Grüneisen parameter, and the volume and bulk modulus when warm", "method": {"name": "quasi-harmonic phonons, starting from the crystal as relaxed in r²SCAN", "program": "The DFT code; the learned potential PET-OMAD; the learned potential PET-MAD; the learned potential PET-OMat", "settings": {"functional": "r2SCAN", "axes": false}, "run_in": "r²SCAN", "by_quantity": ["bulk modulus: r²SCAN, Reuss's bound at 300 K", "Grüneisen parameter: r²SCAN, quasi-harmonic to first order, at 300 K", "heat capacity: r²SCAN, quasi-harmonic to first order, at constant pressure, with the electrons' part, if any, at 300 K", "linear thermal expansion: r²SCAN, quasi-harmonic to first order, at 300 K; a mean over directions", "mean linear thermal expansion: r²SCAN, quasi-harmonic to first order; a mean over directions"], "in_general": "Phonons at a few wavevectors are calculated with the crystal pulled and pushed, after relaxing it in the chosen functional. Grüneisen's relation gives the expansion, at the volume of 0 K. Further anharmonicity and magnetic disorder are left out. For 50 simple crystals at 300 K, PBEsol and r²SCAN were typically 5–10% off measurement, and one time in ten a quarter off (Adachi, 2009; Corruccini and Gniewek, 1961; others). The DFT code gives the forces and stresses. Our own scripts take the compliance and the phonons by finite differences, and sum over the modes. Learned potentials, on structures that they relaxed, usually guide the choice of wavevectors and swelling.", "caveats": ["Learned potentials only chose its wavevectors and screened its stability.", "This first-order formula was chosen here over the full quasi-harmonic one because it matched measured expansions better, and this crystal may have been among those compared."]}, "caution": "Some of these results are doubtful; see the notes after them.", "structure": {"cell": {"a": 4.783, "b": 5.759, "c": 3.583}, "sites": [["Fe", "2a", 0, 0, 0], ["Se", "4g", 0.2134, 0.3697, 0]], "relaxed_in": "r²SCAN", "starting_structure": "a measured one from the Crystallography Open Database"}, "values": {"mean_linear_thermal_expansion_at_300_K_by_r²SCAN_in_10⁻⁶/K": 9.2, "mean_linear_thermal_expansion_from_300_to_1000_K_by_r²SCAN_in_10⁻⁶/K": 9.9, "mean_Grüneisen_parameter_at_300_K_by_r²SCAN": 1.49, "thermal_pressure_coefficient_at_300_K_by_r²SCAN_in_MPa/K": 3.39, "Reuss_bulk_modulus_at_300_K_by_r²SCAN_in_GPa": "119.8 (and 124.9 at 0 K without vibrations)", "heat_capacity_at_constant_pressure_at_300_K_by_r²SCAN_in_J/(K·mol_of_atoms)": 22.9, "volume_at_300_K_with_vibrations_by_r²SCAN_in_Å³_per_atom": "16.62 (and 16.45 without them)", "mean_linear_thermal_expansion_at_300_K_in_the_full_quasi-harmonic_approximation_by_r²SCAN_in_10⁻⁶/K": 9.6, "share_of_the_positive_part_of_the_expansion_at_300_K_that_modes_with_a_negative_Grüneisen_parameter_cancel_by_r²SCAN_in_%": 0}, "notes_on_the_results": {"notes": ["Thermal expansion, quasi-harmonic to first order, in the DFT code with r²SCAN. The phonons are frozen waves at 4 special wavevectors, in supercells of up to 12 atoms, with the crystal pulled and pushed by up to 0.8%. The wavevectors were chosen by the learned potentials PET-OMAD and PET-MAD, which give 9.7 and 8.6 × 10⁻⁶/K for the mean coefficient, on structures that the potentials relaxed and DFT didn't. In our tests such a set typically missed a denser one's mean coefficient by 1%, and one time in ten by 4%.", "At 300 K the mean linear coefficient is 9.2 × 10⁻⁶/K. The mean coefficient is 4.6 at 100 K, 8.1 at 200 K, 9.7 at 400 K, 9.9 at 500 K, 10.1 at 700 K, 10.2 at 1000 K and 10.2 at 1300 K, and averages 9.9 from 300 to 1000 K. The modes and the stiffness are kept as at 0 K, so a real crystal's coefficient usually rises further when hot.", "At 300 K the coefficient is the mean Grüneisen parameter, 1.49, times the heat capacity, 2.27 J/(K cm³), over three times the bulk modulus, 122.4 GPa by Reuss's bound, all at the volume that zero-point motion gives at 0 K. The first two multiply to the thermal pressure coefficient, by which the pressure rises at fixed volume: 3.39 MPa/K. The full quasi-harmonic approximation, which lets the crystal soften as it swells and here, as a simplification, takes each frequency as a straight line in the strain, gives 9.6 × 10⁻⁶/K, and in insulators tends to overshoot.", "The lowest third of the modes, at 148 cm⁻¹ on average and with 86% of their kinetic energy on Se, have a Grüneisen parameter of 1.21, and add 2.6 × 10⁻⁶/K to the mean coefficient. For the middle third (217 cm⁻¹, 91% on Se) those are 1.55 and 3.2, and for the highest (294 cm⁻¹, 77% on Fe) 1.74 and 3.4. In our test, a finer set of wavevectors typically moved such a parameter by under 0.1, but by up to 0.4, and a frequency by up to 6%. No mode at these wavevectors has a negative Grüneisen parameter.", "Zero-point motion changes the static crystal's volume by +0.51%, and warming to 300 K by a further +0.51%, which makes 16.62 Å³ per atom. That takes the bulk modulus from the static crystal's 124.9 GPa to 119.8. The heat capacity at 300 K is 22.6 J/(K·mol of atoms) at constant volume, and 22.9 at constant pressure.", "The calculated modes' frequencies follow, in cm⁻¹ at the volume of 0 K, with each one's Grüneisen parameter under an even pressure in brackets. At q = (0, 1/2, 0), which stands for 25.0% of the zone: 2 × 92 (0.76), 2 × 105 (1.56), 2 × 170 (1.87), 2 × 196 (1.28), 2 × 212 (1.17), 2 × 237 (1.62), 2 × 284 (1.54), 2 × 291 (1.89), 2 × 326 (1.77). At q = (1/2, 1/2, 0), which stands for 25.0% of the zone: 2 × 120 (0.71), 2 × 149 (0.94), 2 × 151 (1.20), 2 × 176 (1.64), 2 × 200 (2.12), 2 × 239 (1.73), 2 × 292 (1.67), 2 × 297 (1.75), 2 × 324 (1.44). At q = (0, 1/2, 1/2), which stands for 25.0% of the zone: 2 × 139 (0.95), 2 × 185 (1.95), 2 × 186 (0.96), 2 × 207 (1.72), 2 × 225 (1.40), 2 × 227 (1.63), 2 × 272 (1.67), 2 × 289 (2.09), 2 × 302 (1.64). At q = (1/2, 1/2, 1/2), which stands for 25.0% of the zone: 2 × 155 (1.17), 2 × 159 (0.77), 2 × 181 (1.08), 2 × 193 (1.34), 2 × 235 (1.75), 2 × 243 (1.92), 2 × 270 (1.71), 2 × 283 (2.10), 2 × 297 (1.61). Here q is in the reciprocal axes of the conventional cell.", "In DFT the crystal is stable at the wavevectors that were calculated, near the volume that zero-point motion gives it, and hasn't been tested elsewhere. It is stable throughout the zone in the learned potentials PET-OMAD, PET-MAD and PET-OMat, on structures that the potentials relaxed and DFT didn't. Left out are defects, melting and other changes of phase, and any anharmonicity beyond the modes' shift with strain."], "on_the_method": {"caveats": ["The wavevectors were chosen by the learned potentials PET-OMAD and PET-MAD, which give 9.7 and 8.6 × 10⁻⁶/K for the mean coefficient, on structures that the potentials relaxed and DFT didn't. In our tests such a set typically missed a denser one's mean coefficient by 1%, and one time in ten by 4%.", "For the middle third (217 cm⁻¹, 91% on Se) those are 1.55 and 3.2, and for the highest (294 cm⁻¹, 77% on Fe) 1.74 and 3.4. In our test, a finer set of wavevectors typically moved such a parameter by under 0.1, but by up to 0.4, and a frequency by up to 6%."]}}, "run_times": {"this_calculation": ["The learned potential PET-OMAD, relaxation, and quasi-harmonic phonons in supercells (6-atom unit cell): 54 s on 4 vCPUs (AMD EPYC).", "The learned potential PET-MAD, relaxation, and quasi-harmonic phonons in supercells (6-atom unit cell): 67 s on 4 vCPUs (AMD EPYC).", "The learned potential PET-OMat, relaxation, and quasi-harmonic phonons in supercells (6-atom unit cell): 51 s on 4 vCPUs (AMD EPYC).", "r²SCAN single point, 14 runs (6 atoms, 480 k-points): 10 to 28 s each on 4 vCPUs, summing to 4.1 min.", "r²SCAN single point, 26 runs (12 atoms): from 22 s (270 k-points) to 68 s (288 k-points) on 16 vCPUs, summing to 17 min.", "Together these used 5.1 vCPU-hours."]}}